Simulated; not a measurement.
{"formula": "AgCu2PS4", "space_group": "I-42m", "property": "second-order optical susceptibility", "method": {"name": "r²SCAN perturbation theory to third order, for the electrons at low frequency with the ions held", "program": "The DFT code, with our own scripts for the figures over directions", "known_error": "In our tests on 17 crystals with gaps over 1.5 eV in r²SCAN, a main entry was typically 15% from the one measured with infrared light and at worst 3 times it, in NaNO₂, and small entries were far rougher."}, "notes": ["The response has local fields but no excitons, and keeps r²SCAN's own gap, which is about 1.6 eV on its k-mesh, though a mesh can miss the band edges.", "d is half of χ⁽²⁾, in Voigt's notation with x, y and z along a, b and c. Symmetry, and Kleinman's at low frequency, gives the entries that aren't listed, and all change sign in the inverted crystal.", "A powder's d is Kurtz and Perry's root mean square over orientations, which ignores phase matching. The largest d is a size, without its sign.", "Copper's filled 3d levels lie too high in r²SCAN, which often makes the gap far too narrow, so the electrons' response may be several times too large.", "The remaining notes are on the crystal's structure and ground state.", "r²SCAN puts Cu's and Ag's filled d levels too high, so such a compound's gap is typically 0.6 to 1.1 eV too narrow, and can close."], "values": {"powder_d_pm_per_V": 21.5, "largest_d_with_pump_and_harmonic_polarised_alike_pm_per_V": 29.4, "light_polarised_for_that_d": "at θ = 55° from z and φ = 45° from x", "d_pm_per_V": {"d14": -25.5}, "refractive_indices_for_light_polarised": {"across c": 2.832, "along c": 2.831}, "miller_ratio_pm_per_V": 0.062}, "structure": {"cell": {"a": 5.503, "c": 9.73}, "sites": [["Ag", "2a", 0, 0, 0], ["Cu", "4d", 0, 0.5, 0.25], ["P", "2b", 0, 0, 0.5], ["S", "8i", 0.2139, 0.2139, 0.3722]], "relaxed_in": "r²SCAN", "starting_structure": "a calculated one from the Alexandria database"}, "ground_state": {"method": "r²SCAN", "program": "dft", "energy_above_hull_meV_per_atom": 0, "magnetic_order": "none"}, "notes_on_the_results": {"notes": ["Miller's ratio is the powder's d over the cube of the mean linear susceptibility. The run bounds its own numerical error at 0.02 pm/V in an entry of d."]}, "run_times": {"this_property": ["r²SCAN DFPT Raman tensors and χ⁽²⁾ with their ground state (8 atoms, 4×4×4 k-mesh, 7×7×7 k-mesh for the density and further k-points of its own for the field's response): 81 s on 16 vCPUs (AMD EPYC)."]}}